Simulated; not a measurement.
{"formula": "CaMgSi2O6", "space_group": "C2/c", "property": "surface energy and band edges", "of": {"face": "(1 1 0)", "termination": "O (out of SiO2), with SiO (out of SiO2) at 1.54 Å and O at 1.80 Å beneath it as cut"}, "method": {"name": "r²SCAN on a slab, with HSE06 for the band edges that are marked so", "program": "dft", "known_error": "In our tests on ten faces, ionisation energies were on average 0.4 eV off in HSE06 and 0.8 in r²SCAN, and up to 1.1 and 1.7 too low (MgO), and seven faces' affinities 0.3 and 0.4 eV off on average, and up to 0.9 and 1.2; the surface energy is untested."}, "notes": ["The band edges are the crystal's own, and leave out the face's states in the gap.", "The cut isn't flat, but goes round some atoms.", "The cut breaks 17.6 Ca–O (2.34 to 2.74 Å) and 5.9 Mg–O (2.05 Å) bonds per nm², for the two new faces together.", "The slab is bare and stoichiometric. A learned potential (PET-OMat) chose its cut and starting positions, from which r²SCAN relaxed it, with its middle held. A reconstruction may have been missed.", "The remaining notes are on the crystal's structure and ground state.", "The gap in r²SCAN is typically 20 to 30% too narrow, by our tests."], "caution": "The crystal's structure or ground state is in some doubt; see the notes after the results.", "values": {"surface_energy_J_per_m2": 1.15, "ionisation_energy_eV": 8.55, "electron_affinity_eV": 2.6, "ionisation_energy_hse06_eV": 9.39, "electron_affinity_hse06_eV": 2.38, "gap_at_face_eV": 4.3, "filled_surface_states_above_valence_top_eV": 1.09, "empty_surface_states_below_conduction_bottom_eV": 0.56, "tensile_surface_stress_averaged_over_directions_N_per_m": 2.3, "outer_atoms_move_out_from_slab_middle_A": {"O": -0.36}}, "structure": {"cell": {"a": 9.759, "b": 8.907, "c": 5.26, "beta": 105.98}, "sites": [["Ca", "4e", 0, 0.1993, 0.25], ["Mg", "4e", 0, 0.5913, 0.25], ["Si", "8f", 0.2136, 0.0935, 0.7691], ["O", "8f", 0.1157, 0.4123, 0.1425], ["O", "8f", 0.1382, 0.2505, 0.6798], ["O", "8f", 0.1494, 0.0174, 0.0028]], "relaxed_in": "r²SCAN", "starting_structure": "a measured one from the Crystallography Open Database", "slab": {"atoms": 60, "thickness_A": 19.4, "surface_cell": {"a": 5.26, "b": 6.61, "gamma": 78.3}}}, "ground_state": {"method": "r²SCAN", "program": "dft", "energy_above_hull_meV_per_atom": 0, "magnetic_order": "none"}, "notes_on_the_results": {"notes": ["Another cut of this face gives 1.07 J/m².", "The remaining notes are on the crystal's structure and ground state.", "Learned potentials relaxed some other structures of this formula and put them higher, and DFT didn't calculate them, so one may still be lower."]}, "run_times": {"this_property": ["The learned potential PET-OMat, first guess at the structure, which DFT may not use (20 atoms): 9 s on 4 vCPUs (Intel Xeon).", "The learned potential PET-OMat, screening and relaxations of candidate slabs, 4 runs: from 4.4 min (at most 200 atoms, 2 faces) to 17 min (at most 128 atoms, 14 faces) on 16 vCPUs, summing to 33 min.", "r²SCAN relaxation in a fixed cell, 2 runs (40 atoms, 12 k-points, cell with vacuum, 6 steps): 3 to 4 s each on one H100 GPU.", "r²SCAN relaxation in a fixed cell (60 atoms, 8 k-points, cell with vacuum, 7 steps): 1.8 min on 4 vCPUs (Intel Xeon 6975P-C).", "r²SCAN single point, 5 runs: from 12 s (20 atoms, 4×4×4 k-mesh) to 86 s (60 atoms, 12 k-points, cell with vacuum) on 4 vCPUs, summing to 2.9 min.", "r²SCAN relaxation in a fixed cell, 5 runs (cell with vacuum): from 14 s (60 atoms, 9 k-points, 5 steps) to 39 s (100 atoms, 8 k-points, 5 steps) on 16 vCPUs, summing to 2.2 min.", "r²SCAN single point, 5 runs (cell with vacuum): from 10 s (60 atoms, 6 k-points) to 46 s (80 atoms, 16 k-points) on 16 vCPUs (Intel Xeon), summing to 2.1 min.", "r²SCAN single point, 5 runs: from 9 s (20 atoms, 80 k-points) to 2.4 min (100 atoms, 12 k-points, cell with vacuum) on 4 vCPUs, summing to 4.2 min.", "r²SCAN single point with band energies, 3 runs (cell with vacuum): from 34 s (60 atoms, 16 k-points, bands at 29 k-points) to 87 s (80 atoms, 16 k-points, bands at 20 k-points) on 16 vCPUs (AMD EPYC), summing to 3.0 min.", "r²SCAN single point with band energies, 2 runs (20 atoms, bands at 1 k-point): 5 s (30 k-points) and 5 s (36 k-points) on 4 vCPUs (AMD EPYC).", "r²SCAN single point with band energies (60 atoms, 16 k-points, bands at 29 k-points, cell with vacuum): 4 s on one H100 GPU.", "HSE06 single point, 5 runs: from 21 s (20 atoms, 30 k-points) to 92 s (60 atoms, 6 k-points, cell with vacuum) on 16 vCPUs, summing to 4.2 min.", "Together these used 13 vCPU-hours and 11 s of an H100.", "These runs were for 4 cuts of its faces together."]}}